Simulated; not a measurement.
{"formula": "Al8C3N4", "space_group": "R-3m", "property": "dilute substitutional solute", "of": {"solute": "Cu"}, "method": {"name": "r²SCAN supercell, relaxed in a fixed cell and corrected for its strain", "program": "dft", "known_error": "In pure non-magnetic metals, plain r²SCAN missed 22 measured heats of solution by 0.13 eV on average and up to 0.5, 32 changes of volume by 0.6 Å³ and up to 3.8, with transition metals' the worst, and 18 bindings with a vacancy by 0.07 eV and up to 0.2, and all three heats at saturation were 0.3 to 0.7 eV too high; no compound was checked."}, "notes": ["One atom of Cu took the place of one of Al or N or C in a supercell of 105 atoms that repeats every 8.5 Å, and the atoms were relaxed in the fixed cell. Each of eight unlike sites was calculated.", "An element's sites are numbered in the order in which the structure lists them."], "structure": {"cell": {"a": 3.213, "c": 55.348}, "sites": [["Al", "6c", 0, 0, 0.0627], ["Al", "6c", 0, 0, 0.1501], ["Al", "6c", 0, 0, 0.2252], ["Al", "6c", 0, 0, 0.3158], ["C", "3a", 0, 0, 0], ["C", "6c", 0, 0, 0.1901], ["N", "6c", 0, 0, 0.0958], ["N", "6c", 0, 0, 0.2826]], "relaxed_in": "r²SCAN", "starting_structure": "a measured one from the Crystallography Open Database"}, "values": {"heat_of_solution_from_its_element_eV": null, "heat_of_solution_at_saturation_eV": null, "change_of_volume_Å3_per_solute_atom": null}, "ground_state": {"method": "r²SCAN", "program": "dft", "energy_above_hull_meV_per_atom": 116, "magnetic_order": "none"}, "notes_on_the_results": {"notes": ["With the Cu on Al4, a check fails. It seems to shift the Fermi level of so small a supercell, which can make its energy far too high. So the numbers below are only as calculated, and none counts as a value.", "Its heat of solution on Al4 is −0.85 eV, counted from fcc Cu (space group Fm-3m), so dissolving it gives off heat. By these energies the host lies above a mixture of other phases, and so can't grow in equilibrium. The conditions that those would set stand in for its growth, and of them the one that favours the solute most is taken, with a chemical potential, counted from the element at 0 K, of −0.39 eV for Al, in equilibrium with elemental C and solid Al₄C₃ from the Materials Project. The heat would be 1.92 eV on N1, 2.01 eV on C1, 2.09 eV on C2, 2.77 eV on Al1, 3.07 eV on Al2, 4.29 eV on Al3 and 4.36 eV on N2, in the growth that favours each. So those differences needn't be site preferences. The Cu prefers the site of Al4 to that of N1 by 3.16 eV where the host is grown poorest in Al, and the site of Al4 to that of N1 by 2.39 eV where it is poorest in N or C. At saturation the heat on Al4 is −0.69 eV, with chemical potentials, counted from the elements at 0 K, of −0.16 eV for Cu and −0.39 eV for Al, in equilibrium with elemental C, solid Al₄C₃ from the Materials Project and solid Cu₉Al₄ from the Materials Project. With little or no cost even then, it may dissolve far beyond the dilute limit, or form a compound that isn't listed. The host lies 116 meV per atom above its competing phases of other formulas, and is taken as level with them for the chemical potentials, which is a convention: setting them by the host and some of those phases could move a heat by many times that much.", "With the Cu on Al4, relaxing moves the nearest atoms: 1 N by 0.14 Å outwards; 3 C by 0.14 Å outwards. The Cu stays on the site, and as nearest neighbours has 1 N at 1.98 Å and 3 C at 2.23 Å. By the cell's stress and the host's bulk modulus, each atom of Cu would shrink the crystal by 1.4 Å³, or 13% of a mean atom's volume. The Cu has next to no moment.", "On Al1 the Cu would change the volume by +3.2 Å³, has next to no moment, and has 4 N at 2.02 to 2.19 Å.", "With the Cu on N1 or C1 or C2, a check fails. It seems to shift the Fermi level of so small a supercell, which can make its energy far too high. That bears only on a much dearer site's figure.", "No site between the atoms was calculated. Each cell was relaxed again after the Cu had been pushed 0.3 Å off its place, so that no symmetry could hold it. That gained no more than 0.02 eV. A lower form may still have been missed. Zero-point motion and the entropy of vibrations are left out."]}, "run_times": {"this_property": ["Choice of a supercell: 1 s on 16 vCPUs (AMD EPYC).", "r²SCAN single point (15 atoms, 1,029 k-points): 22 s on 16 vCPUs (AMD EPYC).", "r²SCAN single point, 18 runs: from 18 s (15 atoms, 1,029 k-points) to 9.4 min (105 atoms, 147 k-points, spin-polarised) on 16 vCPUs, summing to 62 min.", "r²SCAN relaxation in a fixed cell, 28 runs (105 atoms, 24 k-points): from 44 s (5 steps) to 3.9 min (spin-polarised, 7 steps) on 16 vCPUs (AMD EPYC), summing to 46 min.", "Together these used 29 vCPU-hours.", "Its runs, timed or not, include those on the perfect crystal, but not any shared ones behind its elements' energies and its competing phases."]}}